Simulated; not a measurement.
{"material": "amorphous SiO₂/largely crystalline HfO₂ with an oxide layer of 75% W and 25% Lu", "family": "dipole layers between amorphous silica and largely crystalline hafnia", "design": {"dopant": "Lu", "codopant": "W", "share": 75}, "added_cations_1e14_per_cm2": {"Lu": 1.81, "W": 5.44}, "method": "Learned potentials made this structure. NEP89 quenched the two films, and PET-MAD relaxed them, and then, with every mass set to 25 u, melted the middle of the stack at 5000 K, held it at 3200 K for 4.5 ps, cooled it to 1400 K in 9 ps and then to 100 K, and relaxed it. r²SCAN at 500 eV (PAW, Γ point, dipole correction) then relaxed it for up to 12 steps, towards 0.12 eV/Å. Atoms tagged 0 stayed where the potentials put them, and those tagged 2 moved as one body. The undoped stacks' and crystalline oxides' values were calculated beforehand in the DFT code, with the same PAW files. A threshold shift is the vacuum step of a blank, which is the same stack with a layer of HfO₂, less this stack's.", "check_against_measurements": "This method missed its check: for six elements, differences between mean shifts were 0.32 V off, where 0.25 was allowed and predicting no change gives 0.44. That supports a large change's direction, and not its size. The other quantities are unchecked. No measured shift was compared for Lu. No measured shift was compared for W.", "limits": "There is no silicon channel, gate metal or fixed charge, and the layer was put at the interface by hand. The potentials have no explicit long-range electrostatics. PET-MAD's energies favour large dipoles more than r²SCAN's do, so it probably exaggerates differences between layers. The slab's free faces can set its gap. The melt's height is fixed by an assumed volume for each oxide, which the added thickness mostly repeats.", "note": "This is one small glass. Its step scatters from glass to glass by 0.6 to 1.2 V, depending on the layer, so only the mean of many is a prediction. A state's shares are as the DFT code divides it among the atoms, and another division would give other shares.", "zero_of_the_shifts": "The blank only adds HfO₂ to HfO₂, which should shift nothing, yet its vacuum step lies 0.26 ± 0.05 V from that of the stack with no layer, for an unknown cause. So the zero of these shifts is unsure by about that much, and those from the blank were mostly more negative than the measured ones. This layer's mean shift is negative from the blank and positive from the stack with no layer, so the calculation doesn't show which way it moves a threshold.", "threshold_shift_of_all_cells_V": {"mean": -0.038, "standard_error": 0.074, "cells": 126, "mean_from_the_stack_with_no_layer": 0.243}, "r2SCAN": {"vacuum_step_hafnia_less_silica_eV": 0.303, "slab_gap_eV": 2.836, "highest_filled_state_shares": {"O": 0.95, "Si": 0.0, "Hf": 0.05, "W": 0.0, "Lu": 0.0}, "lowest_empty_state_shares": {"O": 0.36, "Si": 0.0, "Hf": 0.02, "W": 0.62, "Lu": 0.01}, "threshold_shift_V": -1.077, "largest_force_left_eV_per_angstrom": 0.097, "dopants": {"Lu": {"effective_coordination_number": 4.47, "oxygen_bond_angstrom": 2.159, "share_of_its_oxygens_on_Si": 0.11, "share_of_its_oxygens_on_Hf": 0.11}, "W": {"effective_coordination_number": 4.29, "oxygen_bond_angstrom": 1.816, "share_of_its_oxygens_on_Si": 0.0, "share_of_its_oxygens_on_Hf": 0.43}}, "Si_O_Si_bridges": 48, "oxygens_on_one_Si": 0, "O_O_bonds": 0}, "structure_from_the_learned_potentials": {"cell_angstrom": [10.5, 10.5, 30.0], "elements": "O O O O O O Si O O O O Si O Si O O O O O O Si Si O O O Si O O Si Si O O Si O O O Si Si O O O Si O Si O Si O O O O O Si Si Si O O Si Si O Si O Si O Si O O O Si O O O Si O O O Hf O O O Hf Hf Hf O O O Hf Hf O O O O O O O O O O O Hf O O Hf O Hf O Hf O O Hf Hf O O Hf O O Hf Hf Hf O O O O O Hf Hf Hf O O O O O O Hf O O O Hf Hf O O Hf Hf O O O W O O O O O O Lu W O O O W O Lu O O W O O O W W O O O O O", "tags": "10001101011011010100010001101011110100110100101110011000110110110010001012112222121121221212222111111221211221212112211222212111121221121112221211111111111111111111111111111", "positions_angstrom": [[0.069, 5.571, 12.347], [0.661, 9.747, 7.998], [6.392, 0.08, 5.733], [7.056, 6.276, 7.623], [9.326, 1.152, 11.619], [6.591, 4.386, 9.455], [3.548, 4.322, 8.244], [1.291, 0.32, 12.388], [1.014, 5.761, 5.375], [1.82, 9.185, 10.408], [6.189, 8.07, 12.55], [2.032, 4.522, 5.674], [4.232, 6.804, 11.48], [6.583, 9.365, 9.761], [0.21, 8.219, 5.88], [8.626, 2.09, 9.278], [8.786, 9.761, 6.722], [3.627, 5.38, 9.444], [6.623, 9.384, 8.147], [3.448, 2.837, 8.892], [7.683, 5.137, 8.554], [4.689, 8.314, 11.749], [4.848, 4.446, 7.275], [6.923, 8.059, 5.797], [3.56, 4.6, 5.022], [10.318, 6.059, 9.329], [4.981, 4.239, 11.456], [0.083, 6.417, 7.786], [1.562, 10.272, 9.242], [8.781, 2.547, 7.747], [7.397, 8.025, 10.262], [2.487, 4.861, 11.778], [1.886, 9.336, 12.024], [3.454, 9.093, 12.476], [0.452, 0.403, 5.619], [0.708, 2.939, 11.842], [10.4, 6.648, 6.176], [6.131, 1.59, 6.3], [0.645, 4.77, 9.892], [8.807, 7.586, 12.435], [1.228, 3.154, 5.225], [0.958, 4.49, 11.48], [7.602, 1.926, 6.859], [0.953, 1.858, 6.186], [0.05, 7.276, 10.378], [5.069, 4.354, 5.668], [8.753, 5.755, 9.574], [5.098, 9.131, 10.406], [7.264, 2.82, 11.422], [2.431, 1.623, 6.795], [10.278, 2.245, 7.24], [0.428, 1.383, 11.474], [8.058, 1.571, 10.698], [3.51, 1.493, 7.988], [5.62, 2.829, 5.348], [5.017, 1.381, 7.454], [7.388, 7.228, 11.676], [6.539, 4.237, 11.072], [8.871, 6.285, 5.69], [3.835, 5.304, 11.05], [0.847, 1.064, 9.93], [7.275, 6.494, 6.031], [7.137, 5.633, 11.713], [10.355, 7.152, 11.991], [2.263, 4.556, 7.286], [8.531, 4.134, 7.615], [7.152, 0.248, 10.416], [10.399, 9.663, 6.552], [6.222, 5.468, 5.276], [3.064, 0.186, 8.797], [0.909, 8.185, 12.662], [7.186, 9.444, 6.612], [2.361, 9.568, 19.302], [4.04, 10.218, 24.966], [5.866, 1.278, 15.297], [9.258, 2.779, 20.847], [9.276, 2.572, 22.964], [7.536, 7.778, 24.92], [7.542, 10.221, 24.968], [5.788, 3.819, 24.548], [5.779, 2.82, 20.881], [7.539, 1.161, 23.443], [7.512, 9.24, 21.168], [5.807, 1.467, 19.419], [4.038, 2.525, 24.915], [2.245, 8.133, 20.761], [4.043, 6.406, 23.442], [9.289, 0.042, 23.154], [0.571, 1.972, 17.912], [4.037, 4.969, 24.974], [0.533, 6.682, 21.246], [2.282, 2.565, 22.963], [0.543, 4.965, 24.978], [9.284, 7.819, 22.963], [5.791, 0.042, 23.151], [7.51, 3.926, 21.059], [8.278, 0.019, 14.332], [0.558, 4.82, 17.453], [4.074, 0.197, 19.636], [7.671, 6.623, 21.168], [9.603, 6.893, 19.037], [5.792, 9.07, 24.54], [5.785, 2.569, 22.96], [4.107, 5.376, 19.62], [7.538, 4.97, 24.978], [0.766, 0.408, 19.455], [5.751, 4.188, 19.285], [0.533, 2.523, 24.919], [9.286, 3.82, 24.553], [5.77, 8.112, 20.799], [5.791, 5.29, 23.158], [2.546, 3.201, 16.19], [7.539, 6.409, 23.448], [3.907, 6.688, 21.214], [0.634, 7.348, 16.907], [2.293, 9.067, 24.541], [0.543, 6.403, 23.446], [9.204, 8.061, 20.842], [4.075, 1.416, 21.348], [2.298, 7.814, 22.956], [7.532, 2.527, 24.921], [4.046, 7.776, 24.914], [9.291, 5.293, 23.166], [2.327, 2.882, 20.914], [4.039, 1.156, 23.441], [0.512, 5.314, 19.642], [9.247, 1.217, 19.504], [5.774, 9.468, 19.225], [0.374, 9.224, 20.722], [0.548, 7.774, 24.913], [7.367, 0.579, 17.352], [2.291, 5.287, 23.156], [9.29, 9.072, 24.546], [5.788, 6.688, 19.401], [2.472, 1.556, 19.422], [0.541, 10.214, 24.972], [7.418, 5.31, 19.509], [7.443, 0.212, 19.658], [4.082, 3.966, 21.154], [2.287, 0.039, 23.152], [0.538, 1.155, 23.445], [2.289, 3.819, 24.548], [0.145, 9.852, 17.671], [5.792, 7.818, 22.956], [0.493, 3.921, 21.134], [0.82, 3.211, 16.728], [2.523, 5.856, 15.443], [7.718, 6.443, 14.788], [3.285, 8.258, 16.731], [7.47, 5.394, 17.356], [4.2, 0.403, 17.473], [2.161, 6.858, 19.068], [7.518, 8.655, 14.476], [6.892, 5.15, 15.673], [8.62, 9.053, 19.012], [3.76, 5.556, 17.554], [5.39, 3.758, 16.341], [2.456, 6.823, 17.043], [7.507, 1.433, 21.344], [8.169, 1.669, 15.442], [7.596, 3.709, 14.907], [9.25, 4.276, 19.36], [9.725, 8.336, 17.653], [8.624, 8.374, 16.316], [4.036, 9.19, 21.088], [3.922, 3.694, 13.976], [3.952, 4.445, 15.5], [5.731, 0.143, 16.61], [2.291, 4.333, 19.451], [5.866, 9.071, 15.776], [10.13, 2.767, 15.484], [0.616, 1.426, 21.278], [5.217, 5.858, 15.07]]}, "structure_after_r2SCAN": {"cell_angstrom": [10.5, 10.5, 30.0], "elements": "O O O O O O Si O O O O Si O Si O O O O O O Si Si O O O Si O O Si Si O O Si O O O Si Si O O O Si O Si O Si O O O O O Si Si Si O O Si Si O Si O Si O Si O O O Si O O O Si O O O Hf O O O Hf Hf Hf O O O Hf Hf O O O O O O O O O O O Hf O O Hf O Hf O Hf O O Hf Hf O O Hf O O Hf Hf Hf O O O O O Hf Hf Hf O O O O O O Hf O O O Hf Hf O O Hf Hf O O O W O O O O O O Lu W O O O W O Lu O O W O O O W W O O O O O", "tags": "10001101011011010100010001101011110100110100101110011000110110110010001012112222121121221212222111111221211221212112211222212111121221121112221211111111111111111111111111111", "positions_angstrom": [[0.056, 5.552, 12.336], [0.661, 9.747, 7.998], [6.392, 0.08, 5.733], [7.056, 6.276, 7.623], [9.316, 1.14, 11.605], [6.579, 4.39, 9.442], [3.548, 4.322, 8.244], [1.271, 0.301, 12.382], [1.014, 5.761, 5.375], [1.82, 9.172, 10.406], [6.161, 8.044, 12.541], [2.032, 4.522, 5.674], [4.206, 6.81, 11.449], [6.582, 9.368, 9.766], [0.21, 8.219, 5.88], [8.63, 2.091, 9.274], [8.786, 9.761, 6.722], [3.627, 5.383, 9.434], [6.623, 9.384, 8.147], [3.448, 2.837, 8.892], [7.683, 5.137, 8.554], [4.675, 8.308, 11.74], [4.848, 4.446, 7.275], [6.923, 8.059, 5.797], [3.56, 4.6, 5.022], [10.316, 6.056, 9.333], [4.97, 4.239, 11.454], [0.083, 6.417, 7.786], [1.563, 10.266, 9.249], [8.781, 2.547, 7.747], [7.408, 8.043, 10.276], [2.474, 4.858, 11.76], [1.877, 9.322, 12.026], [3.448, 9.092, 12.471], [0.452, 0.403, 5.619], [0.696, 2.927, 11.829], [10.4, 6.648, 6.176], [6.131, 1.59, 6.3], [0.637, 4.761, 9.882], [8.8, 7.547, 12.443], [1.228, 3.154, 5.225], [0.948, 4.477, 11.474], [7.602, 1.926, 6.859], [0.953, 1.858, 6.186], [0.041, 7.272, 10.38], [5.069, 4.354, 5.668], [8.75, 5.756, 9.57], [5.096, 9.127, 10.4], [7.261, 2.828, 11.402], [2.431, 1.623, 6.795], [10.278, 2.245, 7.24], [0.42, 1.37, 11.473], [8.052, 1.574, 10.692], [3.51, 1.493, 7.988], [5.62, 2.829, 5.348], [5.017, 1.381, 7.454], [7.382, 7.23, 11.684], [6.526, 4.241, 11.062], [8.871, 6.285, 5.69], [3.824, 5.303, 11.046], [0.843, 1.055, 9.928], [7.275, 6.494, 6.031], [7.123, 5.638, 11.685], [10.344, 7.134, 11.997], [2.263, 4.556, 7.286], [8.531, 4.134, 7.615], [7.137, 0.263, 10.393], [10.399, 9.663, 6.552], [6.222, 5.468, 5.276], [3.064, 0.186, 8.797], [0.914, 8.159, 12.654], [7.186, 9.444, 6.612], [2.149, 9.377, 19.372], [3.835, 10.043, 25.021], [5.649, 1.149, 15.438], [9.048, 2.613, 20.904], [9.071, 2.397, 23.019], [7.331, 7.603, 24.975], [7.337, 10.046, 25.023], [5.582, 3.644, 24.603], [5.57, 2.633, 20.933], [7.334, 0.986, 23.498], [7.307, 9.068, 21.231], [5.603, 1.278, 19.457], [3.833, 2.35, 24.97], [2.046, 7.95, 20.831], [3.837, 6.231, 23.497], [9.084, -0.133, 23.209], [0.372, 1.914, 18.079], [3.832, 4.794, 25.029], [0.343, 6.508, 21.301], [2.077, 2.39, 23.018], [0.337, 4.79, 25.033], [9.079, 7.644, 23.018], [5.586, -0.132, 23.206], [7.3, 3.759, 21.111], [8.079, -0.099, 14.392], [0.373, 4.707, 17.484], [3.867, 0.006, 19.7], [7.474, 6.452, 21.196], [9.47, 6.758, 19.083], [5.587, 8.896, 24.595], [5.58, 2.394, 23.015], [3.902, 5.184, 19.676], [7.332, 4.795, 25.033], [0.567, 0.239, 19.535], [5.548, 3.996, 19.327], [0.327, 2.348, 24.974], [9.081, 3.645, 24.608], [5.573, 7.928, 20.849], [5.586, 5.115, 23.213], [2.349, 3.047, 16.248], [7.334, 6.234, 23.503], [3.694, 6.511, 21.258], [0.479, 7.254, 16.951], [2.088, 8.893, 24.596], [0.338, 6.228, 23.5], [9.005, 7.89, 20.911], [3.878, 1.242, 21.398], [2.093, 7.64, 23.011], [7.327, 2.352, 24.976], [3.841, 7.601, 24.969], [9.086, 5.118, 23.221], [2.12, 2.706, 20.972], [3.834, 0.982, 23.496], [0.31, 5.138, 19.704], [9.039, 1.035, 19.575], [5.58, 9.277, 19.265], [0.166, 9.056, 20.791], [0.343, 7.599, 24.967], [7.189, 0.39, 17.436], [2.086, 5.112, 23.21], [9.085, 8.897, 24.601], [5.576, 6.498, 19.452], [2.277, 1.366, 19.49], [0.335, 10.04, 25.026], [7.198, 5.12, 19.561], [7.244, 0.033, 19.727], [3.878, 3.792, 21.204], [2.082, -0.136, 23.207], [0.333, 0.98, 23.5], [2.083, 3.644, 24.603], [-0.081, 9.748, 17.725], [5.587, 7.643, 23.011], [0.279, 3.75, 21.188], [0.634, 3.074, 16.82], [2.32, 5.719, 15.48], [7.502, 6.28, 14.769], [3.169, 8.056, 16.818], [7.254, 5.235, 17.368], [3.97, 0.194, 17.534], [1.973, 6.678, 19.112], [7.34, 8.518, 14.596], [6.675, 4.995, 15.688], [8.418, 8.873, 19.073], [3.556, 5.36, 17.596], [5.191, 3.638, 16.361], [2.271, 6.658, 17.11], [7.295, 1.267, 21.395], [7.954, 1.519, 15.558], [7.385, 3.548, 14.926], [9.043, 4.114, 19.4], [9.553, 8.199, 17.726], [8.449, 8.188, 16.381], [3.845, 9.01, 21.143], [3.686, 3.572, 14.005], [3.736, 4.321, 15.532], [5.528, -0.028, 16.72], [2.079, 4.153, 19.506], [5.664, 8.925, 15.822], [9.932, 2.593, 15.594], [0.407, 1.262, 21.332], [5.004, 5.723, 15.09]]}, "run_times": ["melt and quench of 2 cells with the learned potential PET-MAD, 64 runs (173 atoms): 2,756 to 6,761 s each on 4 vCPUs (AMD EPYC, Intel Xeon).", "r²SCAN relaxation, 127 runs (173 atoms): 136 to 1,190 s each on 16 vCPUs (AMD EPYC, Intel Xeon).", "HSE06 single point, 4 runs (173 atoms): 491 to 932 s each on 16 vCPUs (AMD EPYC, Intel Xeon)."]}